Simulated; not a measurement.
{"formula": "Cs2MnVS4", "space_group": "Fddd", "property": "barrier to an ion's migration", "of": {"ion": "Cs", "charge": 1, "mechanism": "vacancy", "path": "the easiest that leads in all three directions"}, "method": {"name": "r²SCAN+rVV10 in a supercell, on paths from nudged elastic bands in the learned potential PET-OMat", "program": "The DFT code, with UPET 0.3.1 and ASE 3.30 for the paths", "known_error": "For vacancies of singly charged cations in eleven crystals in our tests, plain r²SCAN missed measured barriers by 0.1 eV on average, and at worst by 0.3 eV; none of those tests was on a magnet."}, "notes": ["The barrier is the least energy, above the lowest form of one isolated vacancy, at which the hops that were found join into one network in three directions. The energy to make the vacancy, its binding to other defects, and zero-point motion are left out.", "The supercell has 64 atoms and repeats every 11.3 Å, with the crystal's lattice held. The vacancy is made by removing Cs⁺, against a uniform background charge, so no polaron goes with it.", "The potential's own figures and the size corrections come from structures that the learned potential PET-OMat relaxed and DFT didn't. The potential was trained on PBE, and has no notion of charge.", "Each energy has its own size correction, for the strain between the defect and its periodic copies, which the potential finds in a cell of 320 atoms.", "The search follows a limited number of forms and hops, and can miss a lower path.", "Fixed settings of the search for hops, unless a run says otherwise: BFGS relaxes the defect's forms to 0.015 eV/Å or for 150 steps, whichever comes first. Each hop is first relaxed halfway along, in up to 5 of the roomiest ways past the atoms in between. Only hops that may bear on a barrier, and a few more, get a band, by one of those ways. Another way gets one only if its middle lies below that band's top, so a lower way can be missed. A band starts with 5 to 9 images between its ends, and has springs of 1 eV/Å² and the improved tangent. FIRE moves it to 0.3 eV/Å or for 25 steps, and then, with its top image climbing and looser limits for the others, to 0.04 eV/Å or for 80 steps. A band that passes a resting place is split there. A top image that hasn't settled is then moved on its own, by BFGS. A hop is given up if its ends relax to other places, if over 0.12 eV/Å is left on its top image, or if an atom jumps over 2.2 Å between images. In a larger cell BFGS relaxes each form and saddle to 0.01 eV/Å or for 110 steps, with a saddle kept from moving along its unstable mode, or along its band if none is found. It counts as lost there if its fastest atom's distance to one of its 4 nearest neighbours changes by over 0.3 Å. Any band still running 120 minutes into the search is stopped, and so is any relaxation at 180 minutes.", "Fixed settings of the denser bands in PET-OMat: up to 12 hops that still have no saddle, and may decide the easiest path or the barrier that was asked for, get such bands from two starts, and keep the lower. Those have 7 to 35 images between their ends, whatever number the run has set, and springs of 5 eV/Å². FIRE moves them whole for up to 250 steps, and only then do their top images climb, by BFGS. They are given up 220 minutes into the search, and in this potential the search's other two limits on time are 180 minutes longer than usual.", "Fixed settings of DFT's correction of a hop: it takes up to 10 quasi-Newton steps, which start from the potential's force constants and move no atom over 0.2 Å. They end once the next is predicted to change the energy by under 0.02 eV, or 0.06 after the last that is allowed, and that change is added. A saddle whose first forces reach 0.15 eV/Å (rms) is also tested by a step off it, if any step is left.", "The remaining notes are on the crystal's structure and ground state.", "Without a U, the gap in r²SCAN+rVV10 of a compound with moments on an open d shell can be several times too narrow.", "r²SCAN+rVV10 can choose the wrong magnetic order, or give one to a crystal that really has none."], "caution": "Some of these results are doubtful; see the notes after them.", "structure": {"origin_choice": 2, "cell": {"a": 5.639, "b": 13.944, "c": 24.38}, "sites": [["Cs", "16g", -0.375, 0.125, 0.3022], ["Mn", "8a", 0.125, 0.125, 0.125], ["V", "8b", 0.125, 0.125, 0.625], ["S", "32h", 0.1026, 0.2829, 0.9265]], "relaxed_in": "r²SCAN+rVV10", "starting_structure": "a calculated one from the Alexandria database"}, "values": {"barrier_in_all_three_directions_eV": 0.74, "hops_calculated_in_DFT": [{"between": "the plain vacancy and the plain vacancy", "length_Å": 4.53, "direction": "in the ac plane", "saddle_above_the_lowest_form_eV": 0.74}, {"between": "the plain vacancy and the plain vacancy", "length_Å": 4.53, "direction": "in the ac plane", "saddle_above_the_lowest_form_eV": 0.75}], "neighbours_of_the_moving_ion": {"at_the_limiting_saddle": "4 S at 3.27 Å and 1 Mn at 3.63 Å", "nearest_other_atom_there": "V at 3.91 Å", "nearest_S_there_had_they_not_moved": "2.85 to 2.96 Å", "nearest_S_when_it_is_on_its_lattice_site": "8 at 3.52 to 3.75 Å"}, "size_correction_in_the_barrier_eV": -0.07, "by_the_learned_potential_alone": {"barrier_in_all_three_directions_eV": 0.68, "energies_along_the_limiting_hop_without_size_correction_eV": [0.0, 0.12, 0.36, 0.62, 0.75, 0.63, 0.38, 0.12, 0.0], "limiting_hop_bows_by_Å": 0.0}}, "ground_state": {"method": "r²SCAN+rVV10", "program": "dft", "energy_above_hull_meV_per_atom": 16, "magnetic_order": "ferrimagnetic", "kind_of_order_is_decided_in_this_method": false}, "notes_on_the_results": {"notes": ["As the potential relaxes it, without DFT, the vacancy is lowest on a single site. It is as low on a single site. In r²SCAN+rVV10, with the potential's correction for the cell's size, the plain vacancy is the lowest, and the plain vacancy is as low.", "For the lowest vacancy and the other form, DFT's energy is that of a structure which the potential relaxed and DFT didn't, since DFT's forces on it were already small. The path also needs 4 other kinds of hop, with lower saddles, which this calculation left to the potential.", "The supercell's net moment is 32.0 μB with the vacancy at rest, and 32.0 at the saddle. Each was started from one pattern of spins, and other states of the spins or orbitals, which weren't searched, could shift the barrier.", "On the potential's vacancy and saddle, r²SCAN+rVV10 found forces of 0.06 eV/Å (rms). Relaxing the saddle in r²SCAN+rVV10 moved atoms by up to 0.06 Å. That took 1 step for the saddle.", "Of 12 candidate hops, the potential has a finished band for 9. With no correction for the cell's size, it has the limiting hop's top at 0.75 eV. The lowest hops that this calculation left to the potential are one from the plain vacancy to the plain vacancy, of 4.54 Å, with its top at 0.44 eV; another from the plain vacancy to the plain vacancy, of 4.54 Å, at 0.45 eV; another from the plain vacancy to the plain vacancy, of 4.54 Å, at 0.46 eV. Those with no finished band include one from the plain vacancy to the plain vacancy, of 5.64 Å along a, whose roughly relaxed middle lies at 1.22 eV.", "The easiest path, which crosses the crystal along [1 −1 0], takes 0.58 eV, by a calculation that rests partly on structures which only the potential relaxed.", "To the potential this lattice is squeezed, with a mean pressure of 1.0 GPa, which can shift its own values. PET-OMat takes no spins as input, and learned mostly from parallel ones.", "In the supercell the potential has 0.45 eV for the saddle that limits its own easiest path, and on the same structures, with no atom moved, a second potential, MACE-MPA-0, has 0.37 eV.", "The remaining notes are on the crystal's structure and ground state.", "The crystal's relaxation moved far from the starting structure.", "The magnetic order is undecided, since the lowest states are too close to rank with confidence."]}, "run_times": {"this_property": ["The learned potential PET-OMat, relaxations and nudged elastic bands for a vacancy's hops, then single points of the smaller cell in MACE-MPA-0 (63 atoms, at least 9 paths, minima and saddles relaxed again with 319 atoms): 5.7 min on 16 vCPUs (AMD EPYC).", "The learned potential PET-OMat, finite-difference Hessian to precondition DFT's steps, 4 runs (63 atoms): 24 to 26 s each on 4 vCPUs (Intel Xeon), summing to 1.7 min.", "r²SCAN+rVV10 single point, 6 runs (63 atoms, 4 k-points, spin-polarised, charged cell): 24 to 71 s each on 16 vCPUs, summing to 4.6 min.", "Together these used 2.9 vCPU-hours."]}}